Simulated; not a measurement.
{"formula": "MgIrP", "space_group": "P2_1/c", "property": "optical response and colour of a metal", "method": {"name": "r²SCAN", "program": "dft", "known_error": "In our tests on 21 metals, its reflectance near 633 nm missed the measured one by 4 percentage points in the median, but by 19 to 28 in copper, TiN and AuAl₂, and in an earlier test by 38 in VN."}, "notes": ["The spectrum is that of independent particles, without local fields or spin–orbit coupling. The free electrons' damping isn't calculated, but taken as 0.1 eV. The transitions between bands are smeared by 0.1 eV, and their lifetimes, which would smooth peaks and dips, are left out.", "A reflectance is a flat surface's at normal incidence, and the colour is that of its mirror reflection in daylight. They and ε are means over polarisations. The film is free-standing and has that mean ε, and the sunlight is AM1.5G. The sphere is far smaller than the wavelength, and a value for a range is a mean over photon energy.", "The lowest plasmon is taken as the first energy at which ε₁ rises through zero with an ε₂ under 2, or under 5 if that zero is sharp. The strongest peak of energy loss can lie far higher. Over 8 eV ε₁ often grazes zero, so the plasmon can be many eV wide, and another zero could have counted. Its energy hasn't been tested against measurement."], "structure": {"cell": {"a": 5.334, "b": 5.172, "c": 7.51, "beta": 116.39}, "sites": [["Mg", "4e", 0.2108, 0.1106, 0.3839], ["Ir", "4e", 0.3741, 0.6184, 0.3064], ["P", "4e", 0.2055, 0.6134, 0.5372]], "relaxed_in": "r²SCAN", "starting_structure": "a calculated one from the Open Quantum Materials Database"}, "values": {"unscreened_plasma_energy_of_free_electrons_eV": 1.99, "least_unscreened_plasma_energy_over_polarisations_eV": 1.72, "polarisation_of_plasmon_and_onset": "in the direction in which the crystal conducts best", "lowest_plasmon_eV": 20.93, "interband_onset_eV": null, "reflectance_percent": {"450 nm": 42, "550 nm": 43, "633 nm": 46, "650 nm": 46}, "permittivity_at_633_nm": {"ε1": 8.6, "ε2": 17}, "interband_ε2": {"0.5 eV": 36, "0.75 eV": 25, "1 eV": 23, "1.25 eV": 17, "1.5 eV": 14, "2 eV": 17, "3 eV": 15, "5 eV": 10}, "colour_CIELAB": {"L*": 72, "a*": 2, "b*": 1, "C*": 2}, "sunlight_absorbed_by_an_opaque_piece_percent": 53, "daylight_through_a_10_nm_film_percent": 29, "width_of_hyperbolic_range_eV": 0.0, "absorption_of_a_small_sphere_in_water_um2_per_um3": {"400 to 700 nm": 12, "700 to 1350 nm": 5.3}, "mean_interband_ε2_from_800_to_2500_nm": 22}, "ground_state": {"method": "r²SCAN", "program": "dft", "energy_above_hull_meV_per_atom": 27, "magnetic_order": "none"}, "notes_on_the_results": {"notes": ["The free electrons' plasma energy is 1.99 eV (2.4 along b, 1.8 at 9° from a and 1.7 nearly perpendicular to the ab plane). The plasmon is given for light polarised in the direction in which the crystal conducts best. That polarisation's ε₁ first rises through zero at 0.69 eV, but with an ε₂ of 36 that is too damped to count as a plasmon. The lowest zero that is sharp, or has little loss, is the plasmon at 20.93 eV.", "For light polarised in the direction in which the crystal conducts best, the ε₂ of the transitions between bands is already over 1 at 0.3 eV, the lowest energy that is looked at, so no onset is given. A clear window, in which it stays under 1 just above the plasmon, is looked for only where the plasmon lies under 5 eV.", "At 633 nm, by axis, ε is 3.7 + 16i along b, 8.3 + 13i at 8° from a and 14 + 22i nearly perpendicular to the ab plane. Depending on the polarisation, the reflectance runs from 40 to 50%, a contrast of 10 points.", "The absorption of a small sphere of it in water has no strong, clear peak between 0.5 and 5 eV, but rises to 46 μm² per μm³ by 5 eV. The sphere's plasmon needs ε₁ near −3.5 and a small ε₂.", "From 3.90 eV to 8 eV, the highest that is looked at, ε₁ is negative for one polarisation and positive for another, and that is the widest of several such stretches. But to count as hyperbolic it has to be larger in size than ε₂ in both, and no such range is 0.05 eV wide. Within that stretch it comes nearest at 7.76 eV, where ε is −1.2 + 6.4i at 4° from c and 1.0 + 5.4i along b."]}, "run_times": {"this_property": ["r²SCAN single point with independent-particle optics (12 atoms, 336 k-points, 168-point k-mesh for the optics, 142 bands, k·p interpolation between the k-points): 41 s on 16 vCPUs (AMD EPYC)."]}}